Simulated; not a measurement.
{"formula": "Cd3P2", "space_group": "P4_2/nmc", "property": "an insulator's quasiparticle gap, as photoemission measures it", "method": {"name": "G₀W₀, starting from the crystal as relaxed in r²SCAN", "program": "dft", "settings": {"start": "PBE"}, "in_general": "One step of many-body perturbation theory corrects a starting functional's band edges for screened exchange and correlation. Excitons, phonons and spin–orbit coupling, which usually lower absorption edges, are left out. Started from r²SCAN it averaged 0.1 eV above 24 simple solids' measured gaps, and started from HSE06 0.3, scattering by 0.2. From r²SCAN, shallow filled d levels left gaps too narrow, by 1.4 eV in CuCl and 0.5 in ZnO, probably partly because our basis is incomplete. The DFT code calculates the quasiparticle levels. Our own scripts extrapolate them in plane waves and k-points, interpolate the corrections onto the crystal's denser bands, and for heavy atoms may estimate spin–orbit coupling from its effect in r²SCAN.", "caveats": ["This is the tetragonal Cd₃P₂, of the Zn₃P₂ type. It has also been described as cubic."]}, "values": {"band_gap_by_G₀W₀_from_PBE_in_eV": null, "least_direct_gap_by_G₀W₀_from_PBE_in_eV": null, "excess_of_the_least_direct_gap_over_the_band_gap_by_G₀W₀_from_PBE_in_eV": null}, "structure": {"origin_choice": 2, "cell": {"a": 8.788, "c": 12.341}, "sites": [["Cd", "8g", 0.25, 0.0398, 0.1325], ["Cd", "8g", 0.25, 0.5068, 0.3998], ["Cd", "8g", 0.25, 0.5355, 0.8511], ["P", "4c", 0.75, 0.25, 0.0073], ["P", "4d", 0.25, 0.25, 0.4906], ["P", "8f", 0.0075, 0.9925, 0.25]], "relaxed_in": "r²SCAN", "starting_structure": "a calculated one from the Materials Project"}, "notes_on_the_results": {"notes": ["G₀W₀ from PBE: no result, since PBE leaves this crystal with no gap, or one under 0.1 eV, and so would screen it as a metal."]}, "run_times": {"this_calculation": ["PBE ground state for G₀W₀, unfinished (40 atoms, 4 k-points): 6 s on 16 vCPUs (AMD EPYC)."]}}